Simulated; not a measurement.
{"formula": "ErP5O14", "space_group": "Pnma", "property": "relaxed structure and formation energy", "method": {"name": "r²SCAN", "program": "our DFT code", "known_error": "On compounds of trivalent lanthanides with 4f in the core in our tests, it missed measured volumes by 1.5% and five formation enthalpies by 0.1 eV per atom on average. Its competing phases and elements may have used any of our builds. Put on one zero, their energies agreed within 0.13 meV per atom in nine of ten, but about one magnetic run in fifty ended in another state."}, "notes": ["A learned potential took the relaxation's first steps, and DFT finished it. No distortion of lower symmetry was looked for, except any that an order of spins or orbitals brings, so the crystal may be unstable against one.", "The hull is built from a list of measured and predicted phases of these elements, in the same method. Most of those were relaxed by a learned potential and then loosely by DFT, which in a few left the potential's cell as it was.", "A label such as P1 counts that element's sites, in the structure's order.", "Er is calculated as trivalent, with its 4f electrons held in the core, so their moment and levels are left out. Its PAW file is pslibrary's, regenerated with an added f projector that was set by agreement with VASP.", "Holding 4f in the core leaves false steps in formation energy from one lanthanide to the next. In our tests against measurement, and relative to La₂O₃, the sesquioxides in plain r²SCAN are bound too weakly by 0.4 eV for each Pr, 0.25 for Nd and 0.1 for Sm, and too strongly by up to 0.1 for Tb to Er and 0.2 for Tm. Gd's and Lu's, with 4f in the valence, are 0.15 and 0.2 too weak on that scale. The steps are smaller in alloys. The energy above the hull mostly cancels these steps. A frozen 4f shell overstates the lanthanides' contraction. In our r²SCAN tests against measured cells, insulators' volumes were typically 2% too large with Pr or Nd and 1 to 2% too small with Dy to Tm, against 0.5% too large with Y, La or Lu.", "The gap in r²SCAN is usually too narrow, but the 4f levels that are left out, above all Pr's and Tb's, can really lie inside a wide gap, and make the real one narrower still."], "values": {"formation_energy_eV_per_atom": -2.543, "energy_above_hull_meV_per_atom": 0, "band_gap_eV": 6.46, "gap_is_direct": true, "least_direct_gap_eV": 6.46, "density_g_per_cm3": 3.68, "volume_Å3_per_atom": 12.31, "magnetic_order_without_4f_moments": "none", "dimensions_of_bonding": 3, "is_polar": false, "nearest_neighbours_Å": {"P–O": 1.46, "Er–O": 2.24}, "neighbours": {"Er": "8 O at 2.24 to 2.51 Å", "P1, P2 and P3": "4 O at 1.46 to 1.63 Å", "O1, O2, O3, O6 and O8": "1 P at 1.46 to 1.48 Å and 1 Er at 2.24 to 2.51 Å", "O4, O5 and O7": "2 P at 1.56 to 1.63 Å (130 to 139° apart)"}, "lowest_mixture_of_other_formulas": [{"formula": "ErP3O9", "space_group": "P2_1/m", "share_of_atoms": 0.65, "formation_energy_eV_per_atom": -2.748, "structure_is_from": "the Materials Project"}, {"formula": "P2O5", "space_group": "Pnma", "share_of_atoms": 0.35, "formation_energy_eV_per_atom": -2.118, "structure_is_from": "the Materials Project"}], "energy_above_that_mixture_meV_per_atom": -16}, "structure": {"cell": {"a": 8.698, "b": 12.67, "c": 8.932}, "sites": [["Er", "4c", 0.0195, 0.25, 0.0564], ["P", "4c", 0.4276, 0.25, 0.0074], ["P", "8d", 0.0089, 0.5818, 0.2974], ["P", "8d", 0.2429, 0.5697, 0.7736], ["O", "4c", 0.2709, 0.25, 0.9419], ["O", "4c", 0.4593, 0.25, 0.1691], ["O", "8d", 0.0056, 0.6357, 0.1525], ["O", "8d", 0.0256, 0.1529, 0.5638], ["O", "8d", 0.112, 0.5079, 0.6799], ["O", "8d", 0.1561, 0.1193, 0.1607], ["O", "8d", 0.1658, 0.5296, 0.3438], ["O", "8d", 0.1731, 0.6293, 0.898]], "relaxed_in": "r²SCAN", "before_relaxation": {"source": "a calculated one from the Materials Project", "space_group": "Pnma", "cell": {"a": 8.659, "b": 12.603, "c": 8.89}, "sites": [["Er", "4c", 0.0187, 0.25, 0.0533], ["P", "4c", 0.4275, 0.25, 0.0068], ["P", "8d", 0.0086, 0.5809, 0.2975], ["P", "8d", 0.2434, 0.5713, 0.7736], ["O", "4c", 0.2713, 0.25, 0.9395], ["O", "4c", 0.4586, 0.25, 0.1686], ["O", "8d", 0.0066, 0.6347, 0.1523], ["O", "8d", 0.0256, 0.1527, 0.5644], ["O", "8d", 0.1132, 0.5084, 0.6806], ["O", "8d", 0.156, 0.121, 0.1603], ["O", "8d", 0.1646, 0.5277, 0.3442], ["O", "8d", 0.1734, 0.6306, 0.8982]]}}, "notes_on_the_results": {"notes": ["Through its 8 O, Er shares corners with 8 P. Through their 4 O, P1 and P3 each share corners with 2 Er and 2 P (P–O–P 130 to 139°). Through its 4 O, P2 shares corners with 1 Er and 3 P (P–O–P 130 to 139°).", "The formation energy is relative to hcp Er (taken without spin, though weak 5d moments would lower that metal by about 20 meV per atom in r²SCAN with 4f frozen), black P (measured enthalpies usually start from red P or else from white P, which lies higher) and O₂ molecules.", "Another structure of this formula, one from the Materials Project in space group C2/c, lies 4 meV per atom below the crystal, which counts as a tie, and its volume is about 3% larger.", "The relaxed crystal is itself among the listed phases, one from the Materials Project, and the Materials Project or the COD lists a sample in its space group.", "No moments survive from a start with parallel spins.", "The band gap is direct, at Γ."]}, "run_times": {"relaxation_and_ground_state": ["The learned potential PET-OMat, first guess at the structure, which DFT may not use (80 atoms): 16 s on 4 vCPUs (AMD EPYC).", "Our DFT code, r²SCAN single point, 2 runs (80 atoms): 14 s (36 k-points) and 17 s (12 k-points, spin-polarised) on 16 vCPUs (AMD EPYC).", "Our DFT code, r²SCAN relaxation (80 atoms, 12 k-points, 8 steps): 19 s on 16 vCPUs (AMD EPYC).", "Our DFT code, r²SCAN single point with band energies, 2 runs (80 atoms, 18 k-points): 14 s (bands at 4 k-points) and 60 s (bands at 47 k-points) on 16 vCPUs.", "Together these used 34 vCPU-minutes."]}}